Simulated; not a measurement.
{"property": "core-level binding energies and their shifts (XPS)", "surface": "hydroxylated monoclinic HfO₂(-111), with 2.3 terminal OH and 2.3 bridging OH per nm²", "species": "SiBr4 (silicon tetrabromide), adsorbed whole. 1 of its Br is bonded to 2 Hf of the surface; 2 of its Br are each bonded to 1 Hf of the surface; its Si is bonded to 2 O of the surface.", "structure_from": "r²SCAN+rVV10 in our DFT code relaxed it, after a search with a learned potential. It's the lowest structure found in which the adsorbate stays whole, but the search also met a lower product of a reaction. In that functional it lies at -1.75 eV from the clean slab and the free adsorbate.", "series": ["Core levels after adsorption of the compounds SiX4 on hydroxylated monoclinic HfO₂(-111), with 2.3 terminal OH and 2.3 bridging OH per nm², changing the ligands", "Core levels after adsorption of SiBr4 on hydroxylated crystalline oxides, changing the oxide", "Core levels after adsorption of SiBr4 on the metals, nitrides and oxides that meet in selective deposition, changing the surface", "Core levels after adsorption of SiBr4 on monoclinic HfO₂(-111), changing how the surface is ended"], "slab": "The slab was cut from the bulk crystal, with 3 trilayers, of which the lowest is held. Water was split on it, at places that were sought with the learned potential PET-MAD and ranked in r²SCAN+rVV10. Its back has the same ending, which is held too. Here its cell has 12 H, 78 O, 36 Hf, Si and 4 Br in all, on 1.31 nm², which makes 0.76 of the added species per nm². A terminal OH can lean over to bridge two Hf at almost no change of energy, so an adsorbate can move it. On the like face of ZrO₂ every OH is bridging.", "definition": "A binding energy is the energy that takes one electron out of that atom's core shell, with the other electrons relaxed and the nuclei held, as in the main line of an X-ray photoelectron spectrum (XPS). It counts from the clean face's vacuum level, with the substrate's own lines held where they are on the clean face, as spectra are aligned in practice. A measured spectrum counts from the sample's Fermi level, and so lies several eV lower, so it's the distances between the lines here, the substrate's included, that compare with one. A shift is this line less the other, so that a positive one is a higher binding energy. Its initial-state part is the change in the depth of the shell's Kohn–Sham level without a hole, and its final-state part is the rest, which is negative where the hole is better screened. Satellites, multiplets and vibrations are left out.", "method": "Plane-wave PAW DFT in VASP 6.6.1, in r²SCAN, HSE06 and PBEsol, all on that one structure, with a cutoff of 450 eV, real-space projectors, Gaussian smearing of 0.05 eV, the Γ point, and the Coulomb kernel cut off across the vacuum. The PAW files are H, O, Hf_sv_GW, Si_GW and Br_GW. Each energy is the difference of two self-consistent total energies, with and without the hole (ΔSCF). The hole is spherical and has no spin, and the rest of the core is frozen. The runs have no spin. The electron leaves the slab. Our own classical correction turns the thin slab, with a hole in every cell, into a thick solid with one hole. It treats the hole as a charge in a layered dielectric (after Komsa and Pasquarello, Phys. Rev. Lett. 110, 095505, 2013), whose permittivity is the slab's own answer to a field in r²SCAN. With a hole the bands' fillings are held, with few or no empty bands, so VASP's warnings of too few bands and of their order are expected. The energy is minimised until a step gains under 3 meV, or for at most 16 steps (twice, if those still gain over 30), in PBEsol from the ground state's orbitals, and then in each other functional from the last one's. That aims at the state which grows out of the ground state, though where the hole pulls an empty level down, electrons can drift into it. Charges are Bader's, from critic2, and count the hole's own. They're only a rough guide to a shift, since a hole makes its atom's basin swell, and the border between two atoms of one element moves easily. So a species' gain of Bader electrons overstates what the hole draws from the slab, most of all where its atom is bonded to the surface. A bond here is a distance within about 0.4 Å of the sum of two covalent radii.", "scale": "The calculation gives only differences, so each functional is made to match one measured line of each element, which no shift depends on: Si 2p3/2 at 107.1 eV in SiH4 gas (our estimate from the 107.3 eV that Ozaki et al., 2016 give for Si 2p, which we take for the doublet's centre); Br 3d5/2 at 77.36 eV in HBr gas (as given by Beach, 1985); Hf 4f7/2 at 14.2 eV from the Fermi level in hafnium (as given by the X-Ray Data Booklet), with HSE06 made to match r²SCAN on HfCl4 gas instead; O 1s at 539.9 eV in H2O gas (as given by Ozaki et al., 2016). ", "known_errors": "Our lab check was on OH, water and small molecules on oxides, half of them on TiO₂. r²SCAN missed 14 measured shifts between two lines of one element in one sample by 0.30 eV on average, or 11% of their mean size (HSE06 by 0.31 eV and PBEsol by 0.29 eV), and by 1.1 at most, and had the right sign in 14 of the 14 of 0.2 eV or more. It missed 4 distances between lines of unlike elements by 0.34 eV on average, or 0.16% (HSE06 by 0.26 eV and PBEsol by 0.53 eV), and by 0.5 at most. That met our own marks. It had no case like this one, with such a species on this sort of substrate, so these values' errors may be larger. A transition metal's own line in a compound is less sure: r²SCAN missed 6 measured shifts of Ti, Cr, Fe and Co between gases by 0.45 eV on average, or 18% (HSE06 by 0.30 eV). The scale of Hf is set in a metallic crystal, and carries over to other materials less well. On such scales r²SCAN's binding energies of gases were off from measurements by -0.1 to +0.1 eV for Sn, -1.2 to -0.3 eV for Ti, -1.1 to -0.3 eV for Cr, +0.3 to +0.4 eV for Fe and +0.2 to +0.9 eV for Co (at most 0.3%), and no other element was tested. A distance between such a line and another element's has that error too, and shifts between like compounds should be surer. On the molecules by which we chose the PAW files, r²SCAN's shifts differed on average from those of all-electron PySCF, whose whole core relaxes, by 0.18 eV for Si (7%; 6 molecules; 0.11 eV in the final-state part alone), 0.08 eV for Br (3%; 4 molecules; 0.01 eV in the final-state part alone), 0.04 eV for Hf (2%; 3 molecules; 0.25 eV in the final-state part alone) and 0.03 eV for O (2%; 8 molecules; 0.05 eV in the final-state part alone). In tests on a few insulators and semiconductors, a line moved by 0.03 eV on average and 0.16 at most with the holes twice as far apart, at the same coverage (21 holes, in PBEsol); by 0.03 eV on average and 0.10 at most with a thicker slab (9 holes, in PBEsol); by 0.01 eV on average and 0.08 at most with a finer k-mesh (15 holes, in PBEsol); by 0.03 eV on average and 0.13 at most with a cutoff of 600 eV and exact projectors (9 holes, in r²SCAN). Between our thin slabs of one compound, the distance of the substrate's own lines from each other varies by up to about 0.4 eV (0.7 in SrTiO₃). No shift of a surface species from a free molecule was checked against measurements, and such a one also has the error of the face's vacuum level. The lines are for this coverage, and include the field of the species in the other cells. In three PBEsol tests outside metals, a quarter of the coverage moved a line by 0.14 to 0.37 eV, or 14 to 27% of the species' change to the vacuum level. A line also depends on its structure: bonds 0.02 Å shorter moved one molecule's Hf 4f by 0.22 eV.", "doubts_on_the_structure": ["It counts as whole, but has 1 Br–Si bond stretched by over 18%, and so has gone part of the way to a reaction."], "substrate": {"about": "Its own lines are of a hole on one atom near the clean slab's middle, which is only 5 Å under its outermost atoms, moved by their initial-state shifts to the mean of that element's atoms there.", "binding_energy_eV": {"Hf 4f7/2": {"r²SCAN": 21.33, "HSE06": 21.31, "PBEsol": 20.97}, "O 1s": {"r²SCAN": 535.2, "HSE06": 535.2, "PBEsol": 535.35}}, "standard_deviation_of_those_atoms'_levels_in_r²SCAN_eV": {"Hf": 0.05, "O": 0.21}, "electronic_permittivity_in_the_slab's_middle_in_r²SCAN": 4.5, "change_of_the_vacuum_level_from_the_clean_face's_in_r²SCAN_eV": 0.56}, "lines": [{"line": "Si 2p3/2", "atom": "Si1", "which_is": "Si in SiBr4, bonded to 4 Br, and to 2 O of the surface", "atoms_like_it_with_itself": 1, "bond_lengths_ang": {"Br": [2.3, 2.37, 2.47, 2.62], "surface O": [1.71, 1.75]}, "height_over_the_clean_face's_outermost_heavy_atom_ang": 0.7, "binding_energy_eV": {"r²SCAN": 107.83, "HSE06": 108.0, "PBEsol": 107.61}, "shifts": [{"from": "free SiBr4's Si bonded to 4 Br", "eV": {"r²SCAN": -1.82, "HSE06": -1.74, "PBEsol": -1.86}, "initial-state_part_in_r²SCAN_eV": -0.67, "final-state_part_in_r²SCAN_eV": -1.15}], "in_r²SCAN": {"bader_charge_without_and_with_the_hole_e": [2.74, 2.03], "species'_gain_of_bader_electrons_with_the_hole": 0.43, "correction_for_the_hole's_images_already_included_eV": 2.66}}, {"line": "Br 3d5/2", "atom": "Br2", "which_is": "Br in SiBr4, bonded to Si, and to 2 Hf of the surface", "atoms_like_it_with_itself": 1, "bond_lengths_ang": {"Si": [2.62], "surface Hf": [2.81, 3.34]}, "height_over_the_clean_face's_outermost_heavy_atom_ang": 0.5, "binding_energy_eV": {"r²SCAN": 73.72, "HSE06": 73.74, "PBEsol": 73.76}, "shifts": [{"from": "free SiBr4's Br bonded to Si", "eV": {"r²SCAN": -2.82, "HSE06": -2.81, "PBEsol": -2.77}, "initial-state_part_in_r²SCAN_eV": -1.29, "final-state_part_in_r²SCAN_eV": -1.53}], "in_r²SCAN": {"bader_charge_without_and_with_the_hole_e": [-0.64, 0.02], "species'_gain_of_bader_electrons_with_the_hole": 0.22, "correction_for_the_hole's_images_already_included_eV": 2.59}}, {"line": "Br 3d5/2", "atom": "Br3", "which_is": "Br in SiBr4, bonded to Si, and to Hf of the surface", "atoms_like_it_with_itself": 2, "bond_lengths_ang": {"Si": [2.47], "surface Hf": [2.93]}, "height_over_the_clean_face's_outermost_heavy_atom_ang": 1.4, "binding_energy_eV": {"r²SCAN": 74.09, "HSE06": 74.11, "PBEsol": 74.12}, "shifts": [{"from": "free SiBr4's Br bonded to Si", "eV": {"r²SCAN": -2.45, "HSE06": -2.43, "PBEsol": -2.4}, "initial-state_part_in_r²SCAN_eV": -1.01, "final-state_part_in_r²SCAN_eV": -1.44}], "in_r²SCAN": {"bader_charge_without_and_with_the_hole_e": [-0.62, 0.04], "species'_gain_of_bader_electrons_with_the_hole": 0.22, "range_of_the_like_atoms'_initial-state_shifts_from_this_one_eV": [0.0, 0.08], "correction_for_the_hole's_images_already_included_eV": 2.69}}, {"line": "Br 3d5/2", "atom": "Br4", "which_is": "Br in SiBr4, bonded to Si", "atoms_like_it_with_itself": 1, "bond_lengths_ang": {"Si": [2.3]}, "height_over_the_clean_face's_outermost_heavy_atom_ang": 2.9, "binding_energy_eV": {"r²SCAN": 73.83, "HSE06": 73.86, "PBEsol": 73.86}, "shifts": [{"from": "free SiBr4's Br bonded to Si", "eV": {"r²SCAN": -2.71, "HSE06": -2.68, "PBEsol": -2.66}, "initial-state_part_in_r²SCAN_eV": -1.56, "final-state_part_in_r²SCAN_eV": -1.15}], "in_r²SCAN": {"bader_charge_without_and_with_the_hole_e": [-0.66, 0.05], "species'_gain_of_bader_electrons_with_the_hole": 0.19, "correction_for_the_hole's_images_already_included_eV": 2.88}}, {"line": "Hf 4f7/2", "atom": "Hf5", "which_is": "surface Hf bonded to 7 O, and to Br of the species", "atoms_like_it_with_itself": 2, "bond_lengths_ang": {"O": "2.04 to 2.26", "species Br": [3.34]}, "height_over_the_clean_face's_outermost_heavy_atom_ang": -2.2, "binding_energy_eV": {"r²SCAN": 21.47, "HSE06": 21.46, "PBEsol": 21.09}, "shifts": [{"from": "the substrate's own line", "eV": {"r²SCAN": 0.15, "HSE06": 0.16, "PBEsol": 0.12}, "initial-state_part_in_r²SCAN_eV": 0.13, "final-state_part_in_r²SCAN_eV": 0.02}], "in_r²SCAN": {"bader_charge_without_and_with_the_hole_e": [2.65, 2.78], "range_of_the_like_atoms'_initial-state_shifts_from_this_one_eV": [0.0, 0.18], "correction_for_the_hole's_images_already_included_eV": 2.35}}, {"line": "O 1s", "atom": "O6", "which_is": "surface O bonded to 3 Hf, and to Si of the species", "atoms_like_it_with_itself": 1, "bond_lengths_ang": {"Hf": [2.2, 2.28, 2.58], "species Si": [1.75]}, "height_over_the_clean_face's_outermost_heavy_atom_ang": -0.9, "binding_energy_eV": {"r²SCAN": 536.0, "HSE06": 536.0, "PBEsol": 536.06}, "shifts": [{"from": "the substrate's own line", "eV": {"r²SCAN": 0.79, "HSE06": 0.81, "PBEsol": 0.71}, "initial-state_part_in_r²SCAN_eV": 0.56, "final-state_part_in_r²SCAN_eV": 0.23}], "in_r²SCAN": {"bader_charge_without_and_with_the_hole_e": [-1.49, -0.9], "correction_for_the_hole's_images_already_included_eV": 2.49}}, {"line": "Hf 4f7/2", "atom": "Hf7", "which_is": "surface Hf bonded to 6 O, and to Br of the species", "atoms_like_it_with_itself": 2, "bond_lengths_ang": {"O": [2.04, 2.05, 2.14, 2.16, 2.18, 2.2], "species Br": [2.93]}, "height_over_the_clean_face's_outermost_heavy_atom_ang": -1.5, "binding_energy_eV": {"r²SCAN": 21.62, "HSE06": 21.62, "PBEsol": 21.23}, "shifts": [{"from": "the substrate's own line", "eV": {"r²SCAN": 0.29, "HSE06": 0.31, "PBEsol": 0.25}, "initial-state_part_in_r²SCAN_eV": 0.26, "final-state_part_in_r²SCAN_eV": 0.03}], "in_r²SCAN": {"bader_charge_without_and_with_the_hole_e": [2.65, 2.76], "correction_for_the_hole's_images_already_included_eV": 2.41}}, {"line": "O 1s", "atom": "O8", "which_is": "surface O bonded to H and Hf, and to Si of the species", "atoms_like_it_with_itself": 1, "bond_lengths_ang": {"H": [0.97], "Hf": [2.36], "species Si": [1.71]}, "hydrogen_bonds": ["donated to O, 2.04 Å from the H"], "height_over_the_clean_face's_outermost_heavy_atom_ang": -0.1, "binding_energy_eV": {"r²SCAN": 537.1, "HSE06": 537.09, "PBEsol": 537.09}, "shifts": [{"from": "the substrate's own line", "eV": {"r²SCAN": 1.9, "HSE06": 1.9, "PBEsol": 1.74}, "initial-state_part_in_r²SCAN_eV": 0.81, "final-state_part_in_r²SCAN_eV": 1.09}], "in_r²SCAN": {"bader_charge_without_and_with_the_hole_e": [-1.45, null], "correction_for_the_hole's_images_already_included_eV": 2.58}}], "agreement_of_the_functionals": {"shifts_whose_sign_they_agree_on": 8, "shifts_whose_sign_they_disagree_on": 0, "their_mean_span": "0.08 eV, or 5% of the shifts' mean size"}, "clean_face's_top_atoms'_binding_energies_in_r²SCAN_eV": ["O bonded to H and Hf, 0.0 Å deep: 535.96", "Hf bonded to 7 O, 1.9 Å deep: 21.28", "Hf bonded to 7 O, 2.2 Å deep: 21.59", "O bonded to H and 2 Hf, 0.6 Å deep: 536.22", "O bonded to 3 Hf, 1.3 Å deep: 534.75", "O bonded to 3 Hf, 1.2 Å deep: 535.15", "Hf bonded to 6 O, 1.9 Å deep: 21.52", "O bonded to 4 Hf, 2.8 Å deep: 535.51", "O bonded to 3 Hf, 2.0 Å deep: 534.75", "O bonded to 3 Hf, 1.7 Å deep: 535.11", "O bonded to 3 Hf, 3.2 Å deep: 535.19"], "structure": {"about": "In Å, with z along the outward normal. The atoms with lines are numbered, and the rest of the species and the slab's nearest atoms follow.", "cell_ang": [[11.87, 0.0, 0.0], [-4.945, 11.033, 0.0], [0.0, 0.0, 24.0]], "atoms": ["Si1 0.00 0.00 0.00", "Br2 -1.74 1.95 -0.27", "Br3 1.43 1.90 0.67", "Br4 -0.78 -0.31 2.15", "Hf5 -1.35 3.87 -2.97", "O6 0.51 0.29 -1.65", "Hf7 1.58 2.12 -2.25", "O8 -1.22 -0.90 -0.78", "Br 1.62 -1.72 0.23", "H -1.94 -1.35 -0.32", "O 2.87 3.68 -2.41", "O -2.66 2.31 -3.01", "O 2.49 1.14 -3.81", "O 0.46 3.92 -1.95", "O -2.40 4.87 -1.37", "O -1.04 3.96 -5.10", "O -0.19 2.00 -3.49", "O -3.07 4.85 -3.90", "O 3.36 1.17 -1.43", "O -0.39 5.87 -3.40", "Hf -1.52 0.49 -2.66", "H 3.38 0.91 -0.50", "Hf 1.05 -2.05 -2.57", "O -0.93 -1.43 -3.33", "O -3.15 -2.65 -1.31", "H -1.87 5.60 -0.95", "O -3.42 -0.07 -2.38", "O -0.22 -3.57 -1.94", "O 3.04 -1.41 -2.60", "O -1.06 7.16 -0.76", "Hf -4.09 5.63 -2.38", "H -3.38 -3.42 -0.77", "Hf 1.68 5.44 -2.69"]}, "run_times": ["the ground state of a slab in VASP, in PBEsol and then r²SCAN and then HSE06, with its answer to a field (131 atoms): 3,098 s on 16 vCPUs (Intel Xeon).", "a core hole of a slab in VASP, in PBEsol and then r²SCAN and then HSE06, 8 runs (131 atoms): 1,784 to 4,324 s each on 16 vCPUs (AMD EPYC, Intel Xeon)."]}